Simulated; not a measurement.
{"series": "Permittivity and gap: perovskite SrTiO₃ with 1 Ba for Sr in 4 formula units, as a (hkl) film clamped to the lattice of SrRuO₃", "what_changes": "the film's plane", "about": "These values are gathered from the members' own records, and the series may have further members that aren't given here. A pair of members is compared in the methods that have both. The methods disagree on it if two put it in opposite orders, each by more than any stated margin, and it's otherwise too close to tell if one is within that margin. Signs are counted likewise. A percentage is null where the mean size is within the margin. Agreement between methods doesn't show that they're right.", "quantities": [{"quantity": "1000 over the static permittivity normal to the film", "methods_and_checks": ["DFT in VASP at 0 K, in small ordered cells, from structures that the learned potential PET-MAD proposed. Each functional has its own relaxations. A ferroelectric cell's permittivity is that of one frozen domain. So a dopant or strain that makes it more polar can lower it here, and yet raise it at room temperature, by bringing the Curie point nearer. No such permittivity has a check against measurements. Of the checks against measurements that bear on such cells, r²SCAN+rVV10 passed 2 and missed 4, as the members' records say. It missed the check of changes with doping and alloying. A doped cell is one arrangement in one shape of cell, either of which can decide the sign of a change. Undoped SrTiO₃ is slightly ferroelectric here in r²SCAN+rVV10 and PBEsol, but not in the LDA, so a change that undoes this can raise its permittivity. The real crystal isn't polar even when cold, because of its ions' quantum motion, which is left out here."], "members": [{"member": "(001)", "note": "By formal charges, its ions' shifts give a polarisation in µC/cm² of 13.4 in r²SCAN+rVV10, 15.8 in PBEsol and 9.9 in the LDA. Its own record lists a doubt.", "r²SCAN+rVV10": 10.4, "PBEsol": 11.8, "LDA": 6.3}, {"member": "(110)", "note": "By formal charges, its ions' shifts give a polarisation in µC/cm² of 13.4 in r²SCAN+rVV10, 15.6 in PBEsol and 8.4 in the LDA. Its own record lists a doubt.", "r²SCAN+rVV10": 8.0, "PBEsol": 9.2, "LDA": 3.8}, {"member": "(111)", "note": "By formal charges, its ions' shifts give a polarisation in µC/cm² of 13.2 in r²SCAN+rVV10, 15.4 in PBEsol and 6.9 in the LDA. Its own record lists a doubt.", "r²SCAN+rVV10": 7.3, "PBEsol": 8.6, "LDA": 1.2}], "agreement": {"margin": 0.3, "all methods": {"on_each_member's_sign": {"agree": 3, "disagree": 0}, "on_each_pair's_order": {"agree": 3, "disagree": 0}}, "PBEsol against r²SCAN+rVV10": {"on_each_member's_sign": {"agree": 3, "disagree": 0}, "on_each_pair's_order": {"agree": 3, "disagree": 0}, "mean_difference": 1.3, "mean_absolute_difference_as_percent_of_the_mean_size": 15.2, "mean_absolute_difference_in_changes_between_members_as_percent_of_their_mean_size": 6.5}, "LDA against r²SCAN+rVV10": {"on_each_member's_sign": {"agree": 3, "disagree": 0}, "on_each_pair's_order": {"agree": 3, "disagree": 0}, "mean_difference": -4.8, "mean_absolute_difference_as_percent_of_the_mean_size": 56.0, "mean_absolute_difference_in_changes_between_members_as_percent_of_their_mean_size": 64.5}}}, {"quantity": "1000 over the mean static permittivity", "methods_and_checks": ["DFT in VASP at 0 K, in small ordered cells, from structures that the learned potential PET-MAD proposed. Each functional has its own relaxations. A ferroelectric cell's permittivity is that of one frozen domain. So a dopant or strain that makes it more polar can lower it here, and yet raise it at room temperature, by bringing the Curie point nearer. No such permittivity has a check against measurements. Of the checks against measurements that bear on such cells, r²SCAN+rVV10 passed 2 and missed 4, as the members' records say. It missed the check of changes with doping and alloying. A doped cell is one arrangement in one shape of cell, either of which can decide the sign of a change. Undoped SrTiO₃ is slightly ferroelectric here in r²SCAN+rVV10 and PBEsol, but not in the LDA, so a change that undoes this can raise its permittivity. The real crystal isn't polar even when cold, because of its ions' quantum motion, which is left out here."], "members": [{"member": "(001)", "note": "By formal charges, its ions' shifts give a polarisation in µC/cm² of 13.4 in r²SCAN+rVV10, 15.8 in PBEsol and 9.9 in the LDA. In the LDA a direction is too flat to resolve, so the value may be as low as 0. Its own record lists a doubt.", "r²SCAN+rVV10": 1.3, "PBEsol": 1.7, "LDA": 1.7}, {"member": "(110)", "note": "By formal charges, its ions' shifts give a polarisation in µC/cm² of 13.4 in r²SCAN+rVV10, 15.6 in PBEsol and 8.4 in the LDA. Its own record lists a doubt.", "r²SCAN+rVV10": 3.3, "PBEsol": 4.0, "LDA": 2.3}, {"member": "(111)", "note": "By formal charges, its ions' shifts give a polarisation in µC/cm² of 13.2 in r²SCAN+rVV10, 15.4 in PBEsol and 6.9 in the LDA. Its own record lists a doubt.", "r²SCAN+rVV10": 4.5, "PBEsol": 5.4, "LDA": 1.1}], "agreement": {"margin": 0.3, "all methods": {"on_each_member's_sign": {"agree": 3, "disagree": 0}, "on_each_pair's_order": {"agree": 1, "disagree": 2}}, "PBEsol against r²SCAN+rVV10": {"on_each_member's_sign": {"agree": 3, "disagree": 0}, "on_each_pair's_order": {"agree": 3, "disagree": 0}, "mean_difference": 0.667, "mean_absolute_difference_as_percent_of_the_mean_size": 22.0, "mean_absolute_difference_in_changes_between_members_as_percent_of_their_mean_size": 15.6}, "LDA against r²SCAN+rVV10": {"on_each_member's_sign": {"agree": 3, "disagree": 0}, "on_each_pair's_order": {"agree": 1, "disagree": 2}, "mean_difference": -1.33, "mean_absolute_difference_as_percent_of_the_mean_size": 52.7, "mean_absolute_difference_in_changes_between_members_as_percent_of_their_mean_size": 118.7}}}, {"quantity": "the permittivity between fields of ±1 MV/cm normal to the film", "methods_and_checks": ["DFT in VASP at 0 K, in small ordered cells, from structures that the learned potential PET-MAD proposed. Each functional has its own relaxations. Of the checks against measurements that bear on such cells, r²SCAN+rVV10 passed none and missed 1, as the members' records say. A doped cell is one arrangement in one shape of cell, either of which can decide the sign of a change."], "members": [{"member": "(001)", "note": "The field switches it in every functional. Its own record lists a doubt.", "r²SCAN+rVV10": 295.0, "PBEsol": 322.0, "LDA": 269.0}, {"member": "(110)", "note": "The field switches it in every functional. Its own record lists a doubt.", "r²SCAN+rVV10": 318.0, "PBEsol": 342.0, "LDA": 286.0}, {"member": "(111)", "note": "The field switches it in every functional. Its own record lists a doubt.", "r²SCAN+rVV10": 332.0, "PBEsol": 357.0, "LDA": 293.0}], "agreement": {"margin": 8.8, "all methods": {"on_each_member's_sign": {"agree": 3, "disagree": 0}, "on_each_pair's_order": {"agree": 2, "disagree": 0, "too_close_to_tell": 1}}, "PBEsol against r²SCAN+rVV10": {"on_each_member's_sign": {"agree": 3, "disagree": 0}, "on_each_pair's_order": {"agree": 3, "disagree": 0}, "mean_difference": 25.3, "mean_absolute_difference_as_percent_of_the_mean_size": 8.0, "mean_absolute_difference_in_changes_between_members_as_percent_of_their_mean_size": 8.1}, "LDA against r²SCAN+rVV10": {"on_each_member's_sign": {"agree": 3, "disagree": 0}, "on_each_pair's_order": {"agree": 2, "disagree": 0, "too_close_to_tell": 1}, "mean_difference": -32.3, "mean_absolute_difference_as_percent_of_the_mean_size": 10.3, "mean_absolute_difference_in_changes_between_members_as_percent_of_their_mean_size": 35.1}}}, {"quantity": "the gap, in eV", "methods_and_checks": ["DFT in VASP at 0 K, in small ordered cells, from structures that the learned potential PET-MAD proposed. Each functional has its own relaxations, but for the hybrids and any G₀W₀, which are on the r²SCAN+rVV10 structures. Of the checks against measurements that bear on such cells, HSE06 passed 1 and missed none, as the members' records say. A doped cell is one arrangement in one shape of cell, either of which can decide the sign of a change."], "members": [{"member": "(001)", "note": "Its own record lists a doubt.", "r²SCAN+rVV10": 2.29, "PBEsol": 1.89, "LDA": 1.84, "HSE06": 3.4, "dielectric-dependent hybrid": 3.32}, {"member": "(110)", "note": "Its own record lists a doubt.", "r²SCAN+rVV10": 2.36, "PBEsol": 1.98, "LDA": 1.88, "HSE06": 3.47, "dielectric-dependent hybrid": 3.4}, {"member": "(111)", "note": "Its own record lists a doubt.", "r²SCAN+rVV10": 2.38, "PBEsol": 2.01, "LDA": 1.87, "HSE06": 3.49, "dielectric-dependent hybrid": 3.43}], "agreement": {"margin": 0.02, "all methods": {"on_each_member's_sign": {"agree": 3, "disagree": 0}, "on_each_pair's_order": {"agree": 2, "disagree": 0, "too_close_to_tell": 1}}, "PBEsol against r²SCAN+rVV10": {"on_each_member's_sign": {"agree": 3, "disagree": 0}, "on_each_pair's_order": {"agree": 2, "disagree": 0, "too_close_to_tell": 1}, "mean_difference": -0.383, "mean_absolute_difference_as_percent_of_the_mean_size": 16.4, "mean_absolute_difference_in_changes_between_members_as_percent_of_their_mean_size": 33.3}, "LDA against r²SCAN+rVV10": {"on_each_member's_sign": {"agree": 3, "disagree": 0}, "on_each_pair's_order": {"agree": 2, "disagree": 0, "too_close_to_tell": 1}, "mean_difference": -0.48, "mean_absolute_difference_as_percent_of_the_mean_size": 20.5, "mean_absolute_difference_in_changes_between_members_as_percent_of_their_mean_size": 66.7}, "HSE06 against r²SCAN+rVV10": {"on_each_member's_sign": {"agree": 3, "disagree": 0}, "on_each_pair's_order": {"agree": 2, "disagree": 0, "too_close_to_tell": 1}, "mean_difference": 1.11, "mean_absolute_difference_as_percent_of_the_mean_size": 47.4, "mean_absolute_difference_in_changes_between_members_as_percent_of_their_mean_size": 0.0}, "dielectric-dependent hybrid against r²SCAN+rVV10": {"on_each_member's_sign": {"agree": 3, "disagree": 0}, "on_each_pair's_order": {"agree": 2, "disagree": 0, "too_close_to_tell": 1}, "mean_difference": 1.04, "mean_absolute_difference_as_percent_of_the_mean_size": 44.4, "mean_absolute_difference_in_changes_between_members_as_percent_of_their_mean_size": 22.2}}}]}